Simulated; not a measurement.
{"formula": "TaW3", "space_group": "Cmcm", "property": "surface energy and work function", "of": {"face": "(0 1 0)", "termination": "TaW3, with TaW3 at 2.26 Å beneath it as cut"}, "method": {"name": "r²SCAN on a slab", "program": "dft", "known_error": "In our r²SCAN tests, work functions were 0.2 eV too low on average and up to 0.7 (37 faces of 16 crystals), and five elements' mean surface energies within 21% of measurement; compounds' are untested."}, "notes": ["The surface stress is rough: in our test on one face of a metal, it went from 0.8 to 1.9 N/m with the mesh and the thickness.", "The cut breaks 27.7 Ta–W (2.76 to 3.20 Å) and 27.7 W–W (2.77 to 3.19 Å) bonds per nm², for the two new faces together.", "The slab is bare and stoichiometric. A learned potential (PET-OMat) chose its cut and starting positions, from which r²SCAN relaxed it. A reconstruction may have been missed, and no other thickness was tried.", "The values leave out spin–orbit coupling."], "values": {"surface_energy_J_per_m2": 3.37, "work_function_eV": 4.76, "tensile_surface_stress_averaged_over_directions_N_per_m": 4.4, "outer_atoms_move_out_from_slab_middle_A": {"Ta": 0.0, "W": -0.08}}, "structure": {"cell": {"a": 6.389, "b": 9.036, "c": 4.521}, "sites": [["Ta", "4c", 0, 0.1243, 0.25], ["W", "4c", 0, 0.6257, 0.25], ["W", "8g", 0.2473, 0.3749, 0.25]], "relaxed_in": "r²SCAN", "starting_structure": "a calculated one from the Alexandria database", "slab": {"atoms": 24, "thickness_A": 13.6, "surface_cell": {"a": 4.52, "b": 6.39, "gamma": 90.0}}}, "ground_state": {"method": "r²SCAN", "program": "dft", "energy_above_hull_meV_per_atom": 8, "magnetic_order": "none"}, "run_times": {"this_property": ["The learned potential PET-OMat, first guess at the structure, which DFT may not use (8 atoms): 8 s on 4 vCPUs (AMD EPYC).", "The learned potential PET-OMat, screening and relaxations of candidate slabs, 3 runs (at most 112 atoms): from 17 s (1 face) to 2.0 min (12 faces) on 16 vCPUs (AMD EPYC), summing to 2.8 min.", "r²SCAN relaxation in a fixed cell, 3 runs (24 atoms, cell with vacuum, 6 steps): from 25 s (48 k-points) to 34 s (49 k-points) on 16 vCPUs (AMD EPYC), summing to 89 s.", "r²SCAN single point, 6 runs: from 11 s (8 atoms, 1,500 k-points) to 36 s (24 atoms, 120 k-points, cell with vacuum) on 16 vCPUs (AMD EPYC), summing to 2.2 min.", "Together these used 1.7 vCPU-hours.", "These runs were for 3 cuts of its faces together."]}}